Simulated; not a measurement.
{"title": "Diffusion of Sc through Nb₄N₃, by Nb vacancies", "series": ["Guests in Nb₄N₃, on the Nb site", "Sc in conducting nitrides, on a metal's site"], "method": "Plane-wave PAW DFT in our DFT code, in a neutral periodic cell of the ideal crystal, of fixed size, at 0 K, with no zero-point energy or spin–orbit coupling. The learned potential PET-OMat-S 1.0 proposed starting structures, and gives none of the values. r²SCAN relaxed them with quicker settings: a 2×2×2 k-mesh, a smearing of 0.2 eV, coarser grids, larger cores for a host's late metals, and plane waves that fade out around 390 eV. r²SCAN's energies are single points at those structures, on a 6×6×6 mesh (interpolated from a coarser one) with that cutoff at 510 eV and a search for lower electronic and magnetic states, and are extrapolated from a smearing of 0.1 eV to none. PBEsol, RPBE and optB86b-vdW gave single points on the coarse mesh, with spin only where r²SCAN has moments and with those structures stretched to each one's own lattice, and take r²SCAN's correction for the mesh.", "search": "The potential found 21 forms and tried 72 paths between them. r²SCAN then made 18 relaxations, screened the saddles that could matter by single points, and made 11 climbing-image elastic bands, from bent starts. No saddle's vibrations were calculated. The search allows one vacancy, within 5.5 Å of the guest, and at most one host atom on a wrong site, so it leaves out clusters of vacancies. This is diffusion through the perfect lattice, while in a real film grain boundaries are often much faster.", "definitions": "The migration barrier is the highest saddle of the lowest path found on which the guest can travel without end, over the defect's lowest form. The pair has to travel as a whole, so the vacancy must also get round the guest, or leave it and come back. A binding energy is positive where the two attract. The activation energies are the highest saddle over the lone guest on its site, with and without the cost of making the vacancy, and hold at low temperature while few guests are paired. But where a vacancy costs less than the binding energy, most guests on these sites are paired in equilibrium, so the one with equilibrium vacancies counts from the pair, and equals the migration barrier. Clusters aren't allowed for. A guest that prefers another sort of site has to pay that difference too. A removed host atom goes to a reservoir at either of two limits. Each is where the host meets that pure element (body-centred cubic Nb; N₂ gas) or, if that comes first, where the other element's vacancies cost nothing. Each method has its own limits, which are named as in r²SCAN. These are outer bounds, which ignore antisites, the host's other compounds and any that the guest would form. A relaxation volume is by how much the defect would swell the crystal at a fixed shape (which the bulk modulus also assumes), and directions are on the conventional cell's three axes.", "known_errors": "Against measurements, the main method's activation energies with equilibrium vacancies, taken at a pure element's chemical potential or midway between the two and not at these records' narrower limits, were 51% off on average (2.25 eV, and at worst 101% too high, for Mo in MoSi₂) for 10 cases in TiC, ZrC, NbC, NiAl, MoSi₂, TiSi₂, CoSi₂ and TiN, and 9 were too high. That misses our mark for the values. The other functionals erred alike. The cell's size and the search's limits explain a part. The rest, which wasn't tested, is probably that real samples are off stoichiometry, and diffuse by clusters of defects or along boundaries. So diffusion in a real film may be many decades faster. The barrier wasn't checked apart from the other terms. In tests, a final mesh 1.6 times as dense moved 9 barriers by 0.01 eV on average (0.4% of their size, and 0.03 eV at most), and 21 vacancies' formation energies by 0.03 eV on average (1.4% of their size, and 0.13 eV at most). Cells of twice the size moved 14 barriers by 0.09 eV on average (3.0% of their size, and 0.39 eV at most), and 12 vacancies' formation energies by 0.07 eV on average (2.3% of their size, and 0.29 eV at most). VASP in our DFT code's place moved 7 barriers by 0.01 eV on average (0.3% of their size, and 0.02 eV at most), and 4 vacancies' formation energies by 0.01 eV on average (0.3% of their size, and 0.02 eV at most). The search can miss a lower path or form. Of 53 routes that a test searched again, twice as hard and with other potentials, 4 ended with a saddle or a resting form over 0.1 eV lower, and 2 with one that much higher, by up to 23% of the barrier. Binding energies are less sure in proportion. The denser mesh moved 7 of them by 0.03 eV on average (9% of their size, and 0.06 eV at most), and the larger cells moved 10 by 0.04 eV (10%, and 0.14 eV at most).", "host": {"name": "Nb₄N₃", "structure": "Nb₄N₃ type, which is rock salt with ordered vacancies on a quarter of the nitrogen sites", "space_group": "I4/mmm (139)", "r²SCAN lattice constants, Å": [4.396, 4.396, 8.615], "r²SCAN bulk modulus, GPa": 299, "supercell": "112 sites, at least 12.31 Å from their images", "formation energy, eV per atom": {"r²SCAN": -1.13, "PBEsol": -1.17, "RPBE": -0.84, "optB86b-vdW": -1.16}, "r²SCAN mean Bader charges, e": {"Nb": 1.36, "N": -1.82}, "r²SCAN chemical potentials, in eV from the pure elements'": {"Nb-rich (where N vacancies cost nothing)": {"Nb": -0.1, "N": -2.51}, "N-rich (where Nb vacancies cost nothing)": {"Nb": -1.73, "N": -0.34}}}, "values": {"migration barrier, eV": {"r²SCAN": 3.77, "PBEsol": 3.77, "RPBE": 3.42, "optB86b-vdW": 3.72}, "vacancy's formation energy, eV": {"against pure Nb": {"r²SCAN": 1.73, "PBEsol": 2.21, "RPBE": 1.45, "optB86b-vdW": 2.07}, "Nb-rich (where N vacancies cost nothing)": {"r²SCAN": 1.63, "PBEsol": 2.2, "RPBE": 1.37, "optB86b-vdW": 2.05}, "N-rich (where Nb vacancies cost nothing)": {"r²SCAN": 0.0, "PBEsol": 0.16, "RPBE": 0.0, "optB86b-vdW": 0.04}}, "activation energy with equilibrium vacancies, eV": {"Nb-rich (where N vacancies cost nothing)": {"r²SCAN": 5.31, "PBEsol": 5.9, "RPBE": 4.72, "optB86b-vdW": 5.7}, "N-rich (where Nb vacancies cost nothing)": {"r²SCAN": 3.77, "PBEsol": 3.87, "RPBE": 3.42, "optB86b-vdW": 3.72}}, "binding energy of the lowest pair, eV": {"r²SCAN": 0.09, "PBEsol": 0.06, "RPBE": 0.07, "optB86b-vdW": 0.06}, "activation energy at a fixed concentration of vacancies, eV": {"r²SCAN": 3.68, "PBEsol": 3.71, "RPBE": 3.35, "optB86b-vdW": 3.65}, "the path's highest hop that moves the guest": {"in which": "the guest moves 2.93 Å", "its top over the lowest pair, eV": {"r²SCAN": 3.77, "PBEsol": 3.77, "RPBE": 3.42, "optB86b-vdW": 3.72}}, "directions": "That barrier is for travel within the (0 0 1) plane or any equivalent. A vacancy that goes further than 5.5 Å from the guest wasn't tried, and might open more directions at that barrier.", "migration barrier in all three dimensions (an upper bound), eV": {"r²SCAN": 4.53, "PBEsol": 4.61, "RPBE": 4.2, "optB86b-vdW": 4.48}, "agreement": "r²SCAN, PBEsol, RPBE and optB86b-vdW put the migration barrier from 3.42 to 3.77 eV, a spread of 9% of r²SCAN's value."}, "rates": {"about": "Each is log₁₀ of a rate in s⁻¹, as ν exp(−E/kT) with that functional's energy. ν is 6.6 THz, the frequency in a sine-shaped well of the limiting hop's r²SCAN height, length and mass. That leaves out the entropy and the number of equivalent hops, which can add two or more decades, and an error of 0.1 eV is 0.75 decades at 400 °C.", "one pair's passages over the highest saddle": {"100 °C": {"r²SCAN": -38.0, "PBEsol": -38.1, "RPBE": -33.4, "optB86b-vdW": -37.4}, "400 °C": {"r²SCAN": -15.4, "PBEsol": -15.4, "RPBE": -12.8, "optB86b-vdW": -15.0}, "800 °C": {"r²SCAN": -4.9, "PBEsol": -4.9, "RPBE": -3.3, "optB86b-vdW": -4.6}}}, "the lowest form, in r²SCAN": {"form": "The guest is on a site of Nb, 0.06 Å from its centre. Empty site: Nb (4.2 Å from the guest).", "guest's nearest atoms' distances, Å": {"N": [2.16, 2.19, 2.19, 2.19, 2.19]}, "guest's Bader charge, e": 1.68, "guest's Bader volume, Å³": 9.0, "guest's moment, μB": 0.0, "relaxation volume, Å³": -2.1, "atoms around the guest (x y z from it, Å)": "N 0.00 0.00 2.16; N 0.00 -2.19 0.00; N 0.00 2.19 0.00; N -2.19 0.00 0.00; N 2.19 0.00 0.00; Nb 0.00 2.21 2.17; Nb 2.21 0.00 2.17; Nb -2.21 0.00 2.17; Nb 0.00 -2.21 2.17; Nb 2.20 -2.20 0.10; Nb 2.20 2.20 0.10; Nb -2.20 2.20 0.10; Nb -2.20 -2.20 0.10; Nb 0.00 2.28 -2.18; Nb 2.28 0.00 -2.18; Nb -2.28 0.00 -2.18; Nb 0.00 -2.28 -2.18"}, "the highest saddle, in r²SCAN": {"on a hop in which": "the guest moves 2.93 Å", "guest's nearest atoms' distances, Å": {"N": [1.95, 1.95, 2.51, 2.53]}, "guest's Bader charge, e": 1.64, "guest's Bader volume, Å³": 10.7, "guest's moment, μB": 0.0, "relaxation volume, Å³": 4.6, "atoms around the guest (x y z from it, Å)": "N -1.38 1.38 0.01; N 1.38 -1.38 0.01; N -1.02 -1.02 -2.05; N 1.02 1.02 2.07; Nb 1.16 -1.23 -2.23; Nb -1.23 1.16 -2.23; Nb 1.22 -1.15 2.24; Nb -1.15 1.22 2.24; N 3.29 1.09 0.01; N 1.09 3.29 0.01; N -1.09 -3.29 0.01; N -3.29 -1.09 0.01"}, "path": {"about": "Energies here are r²SCAN's with the quicker settings, over form A, which is the lowest with the final ones. These hops can be repeated without end, and each round advances the guest by 2.2 Å along [1 0 0] on average.", "forms": {"A": {"energy, eV": 0.0, "form": "The guest is on a site of Nb, 0.06 Å from its centre. Empty site: Nb (4.2 Å from the guest)."}, "B": {"energy, eV": 0.08, "form": "The guest is on a site of Nb, 0.09 Å from its centre. Empty site: Nb (5.2 Å from the guest)."}, "C": {"energy, eV": 0.82, "form": "The guest is on a site of Nb, 0.16 Å from its centre. Empty site: Nb (3.0 Å from the guest)."}, "D": {"energy, eV": 0.24, "form": "The guest is on a site of Nb, 0.11 Å from its centre. Empty site: Nb (3.0 Å from the guest)."}}, "hops": [{"from": "B", "to": "C", "in which": "an atom of Nb moves 2.99 Å", "top, eV": 3.44}, {"from": "C", "to": "D", "in which": "an atom of Nb moves 3.01 Å", "top, eV": 3.48}, {"from": "D", "to": "D", "in which": "the guest moves 2.93 Å", "top, eV": 3.72}, {"from": "D", "to": "C", "in which": "an atom of Nb moves 3.01 Å", "top, eV": 3.48}, {"from": "C", "to": "B", "in which": "an atom of Nb moves 2.99 Å", "top, eV": 3.44}]}, "run_times": ["r²SCAN relaxation of the perfect supercell, in our DFT code (112 atoms): 61 s on 16 vCPUs (AMD EPYC).", "r²SCAN single points at the full cutoff, on the fine mesh with a search for lower electronic states, and on the coarse mesh, in our DFT code, 2 runs (111 to 112 atoms): 877 to 1,091 s each on 16 vCPUs (AMD EPYC).", "single points in PBEsol, RPBE, optB86b-vdW, in our DFT code, 2 runs (111 to 112 atoms): 123 to 143 s each on 8 vCPUs (AMD EPYC).", "relaxations of a reference crystal or molecule in each functional, in our DFT code, 8 runs (1 to 7 atoms): 7 to 106 s each on 8 vCPUs (AMD EPYC).", "a search for forms and paths with the learned potential PET-OMat-S 1.0, which only proposes structures (111 atoms): 387 s on 8 vCPUs (Intel Xeon).", "a stretch of the search for the lowest path, which is many r²SCAN relaxations and elastic bands, in our DFT code (111 atoms): 245 s on one H100.", "r²SCAN single points at the full cutoff, on the fine mesh with a search for lower electronic states, and on the coarse mesh, in our DFT code, 8 runs (111 to 112 atoms): 41 to 66 s each on one H100.", "single points in PBEsol, RPBE, optB86b-vdW, in our DFT code, 2 runs (111 to 112 atoms): 12 to 68 s each on one H100.", "a search for single sites' forms with the learned potential PET-OMat-S 1.0, which only proposes structures, 2 runs (111 to 112 atoms): 73 to 933 s each on 4 vCPUs (AMD EPYC).", "r²SCAN relaxations of one site, in our DFT code, 2 runs (111 to 112 atoms): 229 to 590 s each on 8 vCPUs (AMD EPYC, AMD EPYC 9755)."]}